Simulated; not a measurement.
{"formula": "FeRh3", "space_group": "P6_3/mmc", "property": "altermagnetism and spin splitting", "method": {"name": "r²SCAN", "program": "dft", "known_error": "Its classing of a given order agreed with a second analysis for all 137 antiferromagnets in our tests, so it is as sure as the calculated order and structure."}, "notes": ["The remaining notes are on the crystal's structure and ground state.", "r²SCAN puts the magnetic metals Cr, Fe and Co too low in energy beside many of their compounds, so one that has been made can seem unstable, most of all where that element is among its competing phases.", "r²SCAN can give a metal moments that are too large, or that the real one lacks, and can choose the wrong order."], "values": {"is_altermagnet": false, "largest_spin_moment_within_a_sphere_μB": 3.36}, "structure": {"cell": {"a": 5.366, "c": 4.317}, "sites": [["Fe", "2c", "1/3", "2/3", 0.25], ["Rh", "6h", 0.832, 0.664, 0.25]], "relaxed_in": "r²SCAN", "starting_structure": "a calculated one from the Materials Project"}, "ground_state": {"method": "r²SCAN", "program": "dft", "energy_above_hull_meV_per_atom": 20, "magnetic_order": "antiferromagnetic"}, "notes_on_the_results": {"notes": ["In the calculated order, spins are opposed in 1/3 of the Fe–Fe pairs at 3.78 Å and in none at 4.32 Å. The real crystal's pattern can be another.", "It isn't an altermagnet, since a translation takes one spin's atoms to the other's, which makes the two spins' bands the same at every k-point. None of the orders that were searched is one."]}}